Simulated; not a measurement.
{"formula": "Cs3HgCl5", "space_group": "Pnma", "property": "orbital make-up of the electronic states", "method": {"name": "r²SCAN+rVV10, with Löwdin's projections of the states", "program": "our DFT code", "known_error": "In our tests on 61 crystals, our DFT code and VASP agreed within 0.05 eV on a centre and 1 point on a share nine times in ten, but another choice of orbitals often changes a share by 10 to 60% of itself, and typically moves a centre by 0.1 eV, or by 0.3 for an early metal's d and 0.7 for a metal's p."}, "notes": ["Our DFT code projects the states on free atoms' orbitals, made orthogonal by Löwdin's method, and our own script averages over energy, so counts and shares are approximate.", "A shell's centre is the mean energy of the middle 80% of its filled states, over all its element's atoms, and its marks are the means around their 10% and 90% points. Its count includes its share of the bonds, so a formally empty shell has one too.", "Energies are from the valence-band top, and states are counted down to −17 eV. A shell may have gaps between its marks, so its centre is a mean and needn't be a level. Weight in a distant band can pull a mark far out, and the centre too.", "The shares of the highest filled and the lowest empty state are means over any states that are degenerate with them. Those within 0.3 eV can differ, since a flatter band nearby can outweigh that state.", "The empty d shell of Cs isn't projected on, so the other atoms' shares take in part of that weight.", "These states are calculated without spin–orbit coupling, which would split Cs 5p and Hg 5d.", "The remaining notes are on the crystal's structure and ground state.", "The gap of a halide in r²SCAN+rVV10 is typically 25 to 35% too narrow, by our tests."], "caution": "Some of these results are doubtful; see the notes after them.", "values": {"filled_shells": {"Cs 5p": {"electrons_per_atom": 6.0, "centre_eV": -6.19, "lower_mark_eV": -6.4, "upper_mark_eV": -5.7}, "Hg 5d": {"electrons_per_atom": 10.0, "centre_eV": -5.29, "lower_mark_eV": -5.7, "upper_mark_eV": -3.3}, "Cl 3p": {"electrons_per_atom": 5.7, "centre_eV": -1.03, "lower_mark_eV": -3.1, "upper_mark_eV": -0.2}}, "shares_within_0.3_eV_of_the_valence_band_top_percent": {"Cl 3p": 95, "Hg 5d": 1, "the rest": 4}, "shares_within_0.3_eV_of_the_conduction_band_bottom_percent": {"Cl 3p": 31, "the rest": 68}, "shares_of_the_highest_filled_state_percent": {"Cl 3p": 95, "Hg 5d": 2, "the rest": 3}, "shares_of_the_lowest_empty_state_percent": {"Cl 3p": 27, "the rest": 73}}, "structure": {"cell": {"a": 8.689, "b": 10.808, "c": 13.346}, "sites": [["Cs", "4c", 0.0844, 0.25, 0.0504], ["Cs", "8d", 0.0849, 0.0203, 0.3343], ["Hg", "4c", 0.2126, 0.25, 0.6174], ["Cl", "4c", 0.1122, 0.25, 0.7932], ["Cl", "4c", 0.3296, 0.25, 0.2609], ["Cl", "4c", 0.4644, 0.25, 0.9896], ["Cl", "8d", 0.1875, 0.5452, 0.0697]], "relaxed_in": "r²SCAN+rVV10", "starting_structure": "a calculated one from the Materials Project"}, "ground_state": {"method": "r²SCAN+rVV10", "program": "our DFT code", "energy_above_hull_meV_per_atom": 8, "magnetic_order": "none"}, "notes_on_the_results": {"notes": ["The highest energy at which Cs 5p holds most of the states is −5.96 eV, and the next band begins 0.35 eV above that.", "The rest of the states lies in shells that aren't named, such as most elements' outer s, or in no orbital, as between the atoms. At the conduction-band bottom it is so large that the named shells are a poor description. Most metals' empty p shells aren't projected on, so their neighbours' counts and shares take in part of that weight."]}, "run_times": {"this_property": ["Our DFT code, r²SCAN+rVV10 single point with density of states (36 atoms, 3×3×3 k-mesh, 175-point k-mesh for the density of states): 1.8 min on 16 vCPUs (AMD EPYC)."]}}